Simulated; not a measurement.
{"formula": "NiIn", "space_group": "Pm-3m", "property": "surface energy and work function", "of": {"face": "(1 1 0)", "termination": "NiIn, with NiIn at 2.20 Å beneath it as cut"}, "method": {"name": "r²SCAN on a slab", "program": "dft", "known_error": "In our r²SCAN tests, work functions were 0.2 eV too low on average and up to 0.7 (37 faces of 16 crystals), and five elements' mean surface energies within 21% of measurement; compounds' are untested."}, "notes": ["The slab has no spin, so any moment that Ni would take up at the face is left out.", "The surface stress is rough: in our test on one face of a metal, it went from 0.8 to 1.9 N/m with the mesh and the thickness.", "The cut breaks 29.2 Ni–In (2.70 Å), 14.6 In–In (3.11 Å) and 14.6 Ni–Ni (3.11 Å) bonds per nm², for the two new faces together.", "The slab is bare and stoichiometric. A learned potential (PET-OMat) chose its cut and starting positions, from which r²SCAN relaxed it. A reconstruction may have been missed, and no other thickness was tried.", "The remaining notes are on the crystal's structure and ground state.", "A real form can lie above another if it is made at high pressure or temperature. DFT can also misrank two forms, as r²SCAN puts rutile above anatase, and hcp Co above bcc."], "caution": "The crystal's structure or ground state is in some doubt; see the notes after the results.", "structure": {"cell": {"a": 3.114}, "sites": [["Ni", "1a", 0, 0, 0], ["In", "1b", 0.5, 0.5, 0.5]], "relaxed_in": "r²SCAN", "starting_structure": "a calculated one from the Materials Project", "slab": {"atoms": 14, "thickness_A": 15.4, "surface_cell": {"a": 3.11, "b": 4.4, "gamma": 90.0}}}, "values": {"surface_energy_J_per_m2": 1.02, "work_function_eV": 4.55, "tensile_surface_stress_averaged_over_directions_N_per_m": 3.5, "outer_atoms_move_out_from_slab_middle_A": {"Ni": -0.15, "In": 0.17}}, "ground_state": {"method": "r²SCAN", "program": "dft", "energy_above_hull_meV_per_atom": 106, "magnetic_order": "none"}, "notes_on_the_results": {"notes": ["The remaining notes are on the crystal's structure and ground state.", "The crystal lies 106 meV per atom above another structure of this formula, one from the Materials Project in space group P6/mmm."]}, "run_times": {"this_property": ["The learned potential PET-OMat, first guess at the structure, which DFT may not use (2 atoms): 7 s on 4 vCPUs (AMD EPYC).", "The learned potential PET-OMat, screening and relaxations of candidate slabs, 3 runs (at most 112 atoms): from 19 s (1 face) to 56 s (7 faces) on 16 vCPUs (AMD EPYC), summing to 95 s.", "r²SCAN relaxation in a fixed cell, 5 runs (cell with vacuum): from 15 s (14 atoms, 108 k-points, 4 steps) to 51 s (36 atoms, 45 k-points, 5 steps) on 16 vCPUs, summing to 2.1 min.", "r²SCAN single point, 5 runs (cell with vacuum): from 18 s (14 atoms, 234 k-points) to 64 s (36 atoms, 104 k-points) on 16 vCPUs (AMD EPYC), summing to 2.5 min.", "r²SCAN single point, 5 runs: from 16 s (4 atoms, 3,549 k-points) to 95 s (4 atoms, 3,848 k-points) on 4 vCPUs (Intel Xeon), summing to 3.3 min.", "Together these used 1.9 vCPU-hours.", "These runs were for 5 cuts of its faces together."]}}